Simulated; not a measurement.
{"formula": "BaGaF5", "space_group": "P2_12_12_1", "property": "infrared spectrum", "method": {"name": "r²SCAN, from the harmonic vibrations at Γ and the Born charges", "program": "dft", "known_error": "In our tests of r²SCAN on 200 measured infrared and Raman lines of 41 crystals, half of the frequencies were within 1.6% and nine in ten within 7%, soft ones worst, but no intensity was compared with a measurement."}, "notes": ["By symmetry, the optical modes are 21A, seen in Raman spectra alone; and 20B1 + 20B2 + 20B3, seen in both Raman and infrared spectra.", "Only a few kinds of bond are examined in naming a mode's motion, so it may also stretch others.", "The lines are at their harmonic, transverse frequencies. Stability away from Γ wasn't calculated. Intensities are areas, averaged over directions and for a mole of the formula as it's written. A relative one has the largest as 100, and is null where symmetry forbids the line. Brackets give the direction of the field that is absorbed. Only the main shares of the kinetic energy are given.", "The remaining notes are on the crystal's structure and ground state.", "The gap of a halide in r²SCAN is typically 25 to 35% too narrow, by our tests."], "caution": "Some of these results are doubtful; see the notes after them.", "structure": {"cell": {"a": 4.93, "b": 5.679, "c": 13.933}, "sites": [["Ba", "4a", 0.2243, 0.1561, 0.1586], ["Ga", "4a", 0.1802, 0.1428, 0.4152], ["F", "4a", 0.0158, 0.8619, 0.002], ["F", "4a", 0.0356, 0.8945, 0.4846], ["F", "4a", 0.1189, 0.648, 0.1701], ["F", "4a", 0.1612, 0.0731, 0.8295], ["F", "4a", 0.1905, 0.6018, 0.8447]], "relaxed_in": "r²SCAN", "starting_structure": "a measured one from the Crystallography Open Database"}, "values": {"infrared_active_lines": 60, "strongest_line_cm-1": 229, "its_intensity_km_per_mol": 179, "total_intensity_km_per_mol": 1590, "highest_polar_longitudinal_frequency_cm-1": 595, "lines": [{"frequency_cm-1": 38, "symmetry": "A", "relative_intensity": null, "raman_active": true, "kinetic_energy": "F 37%, Ba 35%, Ga 28%"}, {"frequency_cm-1": 46, "symmetry": "A", "relative_intensity": null, "raman_active": true, "kinetic_energy": "Ba 64%, F 21%"}, {"frequency_cm-1": 52, "symmetry": "B1 (∥ c)", "relative_intensity": 0, "raman_active": true, "kinetic_energy": "Ba 38%, F 33%, Ga 29%"}, {"frequency_cm-1": 60, "symmetry": "B1 (∥ c)", "relative_intensity": 0, "raman_active": true, "kinetic_energy": "Ba 82%"}, {"frequency_cm-1": 74, "symmetry": "B3 (∥ a)", "relative_intensity": 4, "raman_active": true, "kinetic_energy": "Ba 52%, F 30%, Ga 18%"}, {"frequency_cm-1": 75, "symmetry": "B2 (∥ b)", "relative_intensity": 1, "raman_active": true, "kinetic_energy": "Ba 79%"}, {"frequency_cm-1": 80, "symmetry": "A", "relative_intensity": null, "raman_active": true, "kinetic_energy": "Ba 48%, F 45%"}, {"frequency_cm-1": 83, "symmetry": "B3 (∥ a)", "relative_intensity": 14, "raman_active": true, "kinetic_energy": "F 51%, Ba 42%"}, {"frequency_cm-1": 91, "symmetry": "B2 (∥ b)", "relative_intensity": 2, "raman_active": true, "kinetic_energy": "Ba 86%"}, {"frequency_cm-1": 101, "symmetry": "B2 (∥ b)", "relative_intensity": 33, "raman_active": true, "kinetic_energy": "Ba 43%, F 42%, Ga 15%"}, {"frequency_cm-1": 102, "symmetry": "A", "relative_intensity": null, "raman_active": true, "kinetic_energy": "F 78%, Ba 21%"}, {"frequency_cm-1": 105, "symmetry": "B1 (∥ c)", "relative_intensity": 2, "raman_active": true, "kinetic_energy": "F 55%, Ba 38%"}, {"frequency_cm-1": 106, "symmetry": "A", "relative_intensity": null, "raman_active": true, "kinetic_energy": "Ba 58%, F 30%"}, {"frequency_cm-1": 107, "symmetry": "B3 (∥ a)", "relative_intensity": 6, "raman_active": true, "kinetic_energy": "Ba 44%, F 42%"}, {"frequency_cm-1": 111, "symmetry": "B1 (∥ c)", "relative_intensity": 43, "raman_active": true, "kinetic_energy": "F 55%, Ba 35%"}, {"frequency_cm-1": 114, "symmetry": "B2 (∥ b)", "relative_intensity": 2, "raman_active": true, "kinetic_energy": "F 56%, Ga 39%"}, {"frequency_cm-1": 114, "symmetry": "B3 (∥ a)", "relative_intensity": 7, "raman_active": true, "kinetic_energy": "Ba 47%, F 41%"}, {"frequency_cm-1": 117, "symmetry": "A", "relative_intensity": null, "raman_active": true, "kinetic_energy": "F 57%, Ba 35%"}, {"frequency_cm-1": 118, "symmetry": "B2 (∥ b)", "relative_intensity": 18, "raman_active": true, "kinetic_energy": "F 65%, Ba 21%"}, {"frequency_cm-1": 123, "symmetry": "B1 (∥ c)", "relative_intensity": 0, "raman_active": true, "kinetic_energy": "F 59%, Ba 28%"}, {"frequency_cm-1": 126, "symmetry": "B3 (∥ a)", "relative_intensity": 0, "raman_active": true, "kinetic_energy": "F 79%"}, {"frequency_cm-1": 128, "symmetry": "B3 (∥ a)", "relative_intensity": 10, "raman_active": true, "kinetic_energy": "F 70%, Ba 29%"}, {"frequency_cm-1": 131, "symmetry": "A", "relative_intensity": null, "raman_active": true, "kinetic_energy": "F 52%, Ba 30%, Ga 18%"}, {"frequency_cm-1": 139, "symmetry": "B1 (∥ c)", "relative_intensity": 6, "raman_active": true, "kinetic_energy": "F 81%"}, {"frequency_cm-1": 139, "symmetry": "B2 (∥ b)", "relative_intensity": 1, "raman_active": true, "kinetic_energy": "F 90%"}, {"frequency_cm-1": 158, "symmetry": "B1 (∥ c)", "relative_intensity": 10, "raman_active": true, "kinetic_energy": "F 85%"}, {"frequency_cm-1": 163, "symmetry": "B2 (∥ b)", "relative_intensity": 13, "raman_active": true, "kinetic_energy": "F 91%"}, {"frequency_cm-1": 165, "symmetry": "B3 (∥ a)", "relative_intensity": 0, "raman_active": true, "kinetic_energy": "F 77%"}, {"frequency_cm-1": 173, "symmetry": "A", "relative_intensity": null, "raman_active": true, "kinetic_energy": "F 88%"}, {"frequency_cm-1": 182, "symmetry": "B2 (∥ b)", "relative_intensity": 4, "raman_active": true, "kinetic_energy": "F 73%, Ga 26%"}, {"frequency_cm-1": 183, "symmetry": "B1 (∥ c)", "relative_intensity": 2, "raman_active": true, "kinetic_energy": "F 80%, Ga 16%"}, {"frequency_cm-1": 186, "symmetry": "B3 (∥ a)", "relative_intensity": 2, "raman_active": true, "kinetic_energy": "F 51%, Ga 44%"}, {"frequency_cm-1": 188, "symmetry": "A", "relative_intensity": null, "raman_active": true, "kinetic_energy": "F 66%, Ga 31%"}, {"frequency_cm-1": 209, "symmetry": "B1 (∥ c)", "relative_intensity": 10, "raman_active": true, "kinetic_energy": "F 95%"}, {"frequency_cm-1": 211, "symmetry": "B2 (∥ b)", "relative_intensity": 8, "raman_active": true, "kinetic_energy": "F 96%"}, {"frequency_cm-1": 214, "symmetry": "B3 (∥ a)", "relative_intensity": 0, "raman_active": true, "kinetic_energy": "F 95%"}, {"frequency_cm-1": 218, "symmetry": "A", "relative_intensity": null, "raman_active": true, "kinetic_energy": "F 92%"}, {"frequency_cm-1": 226, "symmetry": "A", "relative_intensity": null, "raman_active": true, "kinetic_energy": "F 70%, Ga 29%"}, {"frequency_cm-1": 229, "symmetry": "B3 (∥ a)", "relative_intensity": 100, "raman_active": true, "kinetic_energy": "F 64%, Ga 36%"}, {"frequency_cm-1": 247, "symmetry": "A", "relative_intensity": null, "raman_active": true, "kinetic_energy": "F 90%"}, {"frequency_cm-1": 248, "symmetry": "B3 (∥ a)", "relative_intensity": 0, "raman_active": true, "kinetic_energy": "F 93%"}, {"frequency_cm-1": 253, "symmetry": "B1 (∥ c)", "relative_intensity": 38, "raman_active": true, "kinetic_energy": "F 76%, Ga 23%"}, {"frequency_cm-1": 261, "symmetry": "A", "relative_intensity": null, "raman_active": true, "kinetic_energy": "F 89%"}, {"frequency_cm-1": 261, "symmetry": "B2 (∥ b)", "relative_intensity": 3, "raman_active": true, "kinetic_energy": "F 95%"}, {"frequency_cm-1": 265, "symmetry": "B2 (∥ b)", "relative_intensity": 0, "raman_active": true, "kinetic_energy": "F 61%, Ga 37%"}, {"frequency_cm-1": 266, "symmetry": "B1 (∥ c)", "relative_intensity": 3, "raman_active": true, "kinetic_energy": "F 60%, Ga 39%"}, {"frequency_cm-1": 274, "symmetry": "B3 (∥ a)", "relative_intensity": 19, "raman_active": true, "kinetic_energy": "F 86%"}, {"frequency_cm-1": 283, "symmetry": "B1 (∥ c)", "relative_intensity": 82, "raman_active": true, "kinetic_energy": "F 76%, Ga 24%"}, {"frequency_cm-1": 286, "symmetry": "B2 (∥ b)", "relative_intensity": 40, "raman_active": true, "kinetic_energy": "F 82%, Ga 17%"}, {"frequency_cm-1": 293, "symmetry": "A", "relative_intensity": null, "raman_active": true, "kinetic_energy": "F 87%"}, {"frequency_cm-1": 297, "symmetry": "B1 (∥ c)", "relative_intensity": 0, "raman_active": true, "kinetic_energy": "F 89%"}, {"frequency_cm-1": 300, "symmetry": "B3 (∥ a)", "relative_intensity": 3, "raman_active": true, "kinetic_energy": "F 89%"}, {"frequency_cm-1": 307, "symmetry": "B2 (∥ b)", "relative_intensity": 1, "raman_active": true, "kinetic_energy": "F 95%"}, {"frequency_cm-1": 312, "symmetry": "A", "relative_intensity": null, "raman_active": true, "kinetic_energy": "F 95%"}, {"frequency_cm-1": 315, "symmetry": "B3 (∥ a)", "relative_intensity": 2, "raman_active": true, "kinetic_energy": "F 88%"}, {"frequency_cm-1": 328, "symmetry": "B2 (∥ b)", "relative_intensity": 29, "raman_active": true, "kinetic_energy": "F 82%, Ga 17%"}, {"frequency_cm-1": 330, "symmetry": "B1 (∥ c)", "relative_intensity": 0, "raman_active": true, "kinetic_energy": "F 90%"}, {"frequency_cm-1": 333, "symmetry": "A", "relative_intensity": null, "raman_active": true, "kinetic_energy": "F 68%, Ga 31%"}, {"frequency_cm-1": 344, "symmetry": "B1 (∥ c)", "relative_intensity": 7, "raman_active": true, "kinetic_energy": "F 86%"}, {"frequency_cm-1": 353, "symmetry": "B3 (∥ a)", "relative_intensity": 7, "raman_active": true, "kinetic_energy": "F 80%, Ga 17%"}, {"frequency_cm-1": 361, "symmetry": "B2 (∥ b)", "relative_intensity": 1, "raman_active": true, "kinetic_energy": "F 88%"}, {"frequency_cm-1": 392, "symmetry": "B2 (∥ b)", "relative_intensity": 0, "raman_active": true, "kinetic_energy": "F 99%", "motion": "stretches Ga–F"}, {"frequency_cm-1": 394, "symmetry": "A", "relative_intensity": null, "raman_active": true, "kinetic_energy": "F 96%", "motion": "stretches Ga–F"}, {"frequency_cm-1": 401, "symmetry": "B1 (∥ c)", "relative_intensity": 0, "raman_active": true, "kinetic_energy": "F 99%", "motion": "stretches Ga–F"}, {"frequency_cm-1": 406, "symmetry": "B3 (∥ a)", "relative_intensity": 1, "raman_active": true, "kinetic_energy": "F 97%", "motion": "stretches Ga–F"}, {"frequency_cm-1": 436, "symmetry": "A", "relative_intensity": null, "raman_active": true, "kinetic_energy": "F 87%", "motion": "stretches Ga–F"}, {"frequency_cm-1": 443, "symmetry": "B2 (∥ b)", "relative_intensity": 22, "raman_active": true, "kinetic_energy": "F 78%, Ga 22%", "motion": "stretches Ga–F"}, {"frequency_cm-1": 450, "symmetry": "B3 (∥ a)", "relative_intensity": 7, "raman_active": true, "kinetic_energy": "F 88%", "motion": "stretches Ga–F"}, {"frequency_cm-1": 459, "symmetry": "B1 (∥ c)", "relative_intensity": 0, "raman_active": true, "kinetic_energy": "F 81%, Ga 19%", "motion": "stretches Ga–F"}, {"frequency_cm-1": 479, "symmetry": "A", "relative_intensity": null, "raman_active": true, "kinetic_energy": "F 87%", "motion": "stretches Ga–F"}, {"frequency_cm-1": 486, "symmetry": "B3 (∥ a)", "relative_intensity": 94, "raman_active": true, "kinetic_energy": "F 87%", "motion": "stretches Ga–F"}, {"frequency_cm-1": 493, "symmetry": "B1 (∥ c)", "relative_intensity": 53, "raman_active": true, "kinetic_energy": "F 85%, Ga 15%", "motion": "stretches Ga–F"}, {"frequency_cm-1": 504, "symmetry": "B2 (∥ b)", "relative_intensity": 94, "raman_active": true, "kinetic_energy": "F 79%, Ga 21%", "motion": "stretches Ga–F"}, {"frequency_cm-1": 536, "symmetry": "A", "relative_intensity": null, "raman_active": true, "kinetic_energy": "F 78%, Ga 22%", "motion": "stretches Ga–F"}, {"frequency_cm-1": 537, "symmetry": "B1 (∥ c)", "relative_intensity": 41, "raman_active": true, "kinetic_energy": "F 74%, Ga 25%", "motion": "stretches Ga–F"}, {"frequency_cm-1": 539, "symmetry": "B3 (∥ a)", "relative_intensity": 5, "raman_active": true, "kinetic_energy": "F 77%, Ga 23%", "motion": "stretches Ga–F"}, {"frequency_cm-1": 551, "symmetry": "B3 (∥ a)", "relative_intensity": 2, "raman_active": true, "kinetic_energy": "F 85%", "motion": "stretches Ga–F"}, {"frequency_cm-1": 558, "symmetry": "A", "relative_intensity": null, "raman_active": true, "kinetic_energy": "F 86%", "motion": "stretches Ga–F"}, {"frequency_cm-1": 563, "symmetry": "B2 (∥ b)", "relative_intensity": 9, "raman_active": true, "kinetic_energy": "F 91%", "motion": "stretches Ga–F"}, {"frequency_cm-1": 570, "symmetry": "B1 (∥ c)", "relative_intensity": 12, "raman_active": true, "kinetic_energy": "F 98%", "motion": "stretches Ga–F"}, {"frequency_cm-1": 588, "symmetry": "B2 (∥ b)", "relative_intensity": 6, "raman_active": true, "kinetic_energy": "F 80%, Ga 20%", "motion": "stretches Ga–F"}]}, "ground_state": {"method": "r²SCAN", "program": "dft", "energy_above_hull_meV_per_atom": 0, "magnetic_order": "none"}, "notes_on_the_results": {"notes": ["The second strongest line, at 504 cm⁻¹, is 94% as strong as the strongest, so a small error could make them change places.", "The Born charges, as means over directions and each element's atoms, are 2.68 for Ba, 3.00 for Ga and −1.14 for F. A line's dipole needn't follow from the mean Born charges, since their principal values run from −1.76 to −0.73 for F.", "The remaining notes are on the crystal's structure and ground state.", "Learned potentials relaxed some other structures of this formula and put them higher, and DFT didn't calculate them, so one may still be lower."]}, "run_times": {"this_property": ["r²SCAN DFPT Γ-point phonons, permittivity and Born charges with their ground state (28 atoms, 24 k-points, further k-points of its own for the field's response): 1.9 min on 16 vCPUs (AMD EPYC)."]}}